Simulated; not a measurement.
{"formula": "YFeB2", "space_group": "Pnma", "property": "electric field gradients and quadrupole couplings", "method": {"name": "r²SCAN", "program": "dft", "known_error": "In our tests on 74 crystals, none a known magnet or with a U, 83 quadrupole couplings lay typically 10% from the measured ones, but small ones can be far off, and in four salts with nearly degenerate d orbitals Fe's Mössbauer splittings were mostly 1.6 to 3 times too large."}, "notes": ["The gradients are for atoms at rest. Vzz is the tensor's principal value of largest size. A coupling is the size of eQVzz/h, for the isotope's tabulated quadrupole moment Q (Stone, IAEA, INDC(NDS)-0833, 2021).", "The gradients are those of the magnetic state, whose order, uneven filling of the orbitals or slight distortion can give a site a gradient or an asymmetry that the structure's symmetry forbids. Where it makes a site's atoms differ, the largest is given. An NQR line leaves out the hyperfine field of that order, which would split it.", "The remaining notes are on the crystal's structure and ground state.", "r²SCAN puts the magnetic metals Cr, Fe and Co too low in energy beside many of their compounds, so one that has been made can seem unstable, most of all where that element is among its competing phases.", "r²SCAN can give a metal moments that are too large, or that the real one lacks, and can choose the wrong order."], "caution": "Some of these results are doubtful; see the notes after them.", "values": {"sites": {"Y": {"Vzz_1e21_V_per_m2": -3.93, "asymmetry": 0.88}, "Fe": {"Vzz_1e21_V_per_m2": 3.26, "asymmetry": 0.74}, "B": {"Vzz_1e21_V_per_m2": -0.4, "asymmetry": 0.38, "Vzz_axis": "towards a neighbouring B", "isotope": "11B", "quadrupole_coupling_size_MHz": 0.395, "highest_NQR_line_MHz": 0.202}}}, "structure": {"cell": {"a": 5.865, "b": 5.213, "c": 6.188}, "sites": [["Y", "4c", 0.0065, 0.25, 0.1551], ["Fe", "4c", 0.1791, 0.25, 0.6832], ["B", "8d", 0.1252, 0.5834, 0.4564]], "relaxed_in": "r²SCAN", "starting_structure": "a calculated one, made by putting other elements into a structure from the Materials Project or the Crystallography Open Database and relaxing it with the learned potential PET-OMat"}, "ground_state": {"method": "r²SCAN", "program": "dft", "energy_above_hull_meV_per_atom": 61, "magnetic_order": "antiferromagnetic"}, "notes_on_the_results": {"notes": ["By Löwdin's projections, B's p orbital along the axis of Vzz holds 0.89 electrons, and the two across it 0.92 each on average. These counts move charge from anions to cations, so they compare only between sites with like neighbours, and to about 0.03 electron. In our tests an imbalance of under 0.2 electron followed the gradient poorly.", "At Y and Fe, a coarser mesh of k-points may change the gradient by up to a quarter, or by 0.04 × 10²¹ V/m² where it is small.", "Where the asymmetry is near 1, Vzz's sign and axis say little."]}, "run_times": {"this_property": ["r²SCAN single point with electric field gradients, 2 runs (16 atoms, spin-polarised): 67 s (490 k-points) and 1.8 min (1,008 k-points) on 16 vCPUs (AMD EPYC).", "r²SCAN single point (16 atoms, 490 k-points, spin-polarised): 85 s on 16 vCPUs (AMD EPYC).", "Together these used 69 vCPU-minutes."]}}